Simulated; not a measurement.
{"formula": "BaCaZn4", "space_group": "Immm", "property": "plasma frequency and Fermi velocity", "method": {"name": "r²SCAN", "program": "The DFT code and BoltzTraP2 26.3.1", "known_error": "In our tests on 28 metals, its plasma frequencies missed the measured ones by 13% in the median and were mostly too high, most of all in the magnets Fe and FeSn, at 1.7 and 2.6 times the measured."}, "notes": ["BoltzTraP2 interpolated the bands from 1619 irreducible k-points. The sums over the Fermi surface are at 300 K, without spin–orbit coupling. The plasma frequency is Drude's, unscreened. All electrons are taken to have one mean free path λ, which isn't calculated. Correlations that make electrons heavier are left out."], "values": {"plasma_frequency_eV": 4.46, "rms_fermi_velocity_1e5_m_per_s": 5.52, "resistivity_times_mean_free_path_1e-16_ohm_m2": 15.3, "lowest_plasma_frequency_eV": 3.47, "highest_plasma_frequency_eV": 5.32, "resistivity_times_mean_free_path_along_best_axis_1e-16_ohm_m2": 11.6, "resistivity_times_mean_free_path_along_worst_axis_1e-16_ohm_m2": 20.9}, "structure": {"cell": {"a": 4.449, "b": 7.814, "c": 8.602}, "sites": [["Ba", "2a", 0, 0, 0], ["Ca", "2c", 0.5, 0.5, 0], ["Zn", "8l", 0, 0.3346, 0.238]], "relaxed_in": "r²SCAN", "starting_structure": "a calculated one from the Alexandria database"}, "ground_state": {"method": "r²SCAN", "program": "dft", "energy_above_hull_meV_per_atom": 52, "magnetic_order": "none"}, "notes_on_the_results": {"notes": ["The plasma frequency is 5.32 eV along a, 4.39 along b and 3.47 along c, with a root mean square of 4.46. On their own k-mesh, these sums have 0.62 states per eV and atom at the Fermi level.", "The resistivity times λ is 11.6 × 10⁻¹⁶ Ω m² along a, 16.1 along b and 20.9 along c, with a harmonic mean of 15.3."]}, "run_times": {"this_property": ["r²SCAN single point with band energies (6 atoms, 320 k-points, bands at 98 k-points): 18 s on 4 vCPUs (AMD EPYC).", "r²SCAN single point with band energies, 7 runs (6 atoms, 320 k-points): from 9 s (bands at 320 k-points) to 14 s (bands at 810 k-points) on 16 vCPUs (AMD EPYC), summing to 84 s.", "BoltzTraP2, band interpolation and Boltzmann transport, 4 runs (6 atoms, 5 bands): from 11 s (662 irreducible k-points) to 24 s (1,619 irreducible k-points) on 4 vCPUs (AMD EPYC), summing to 62 s.", "Together these used 28 vCPU-minutes."]}}